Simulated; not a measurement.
{"formula": "As2SeS2", "space_group": "P2_1/c", "property": "Seebeck coefficient against doping and temperature", "of": {"carriers": "electrons"}, "method": {"name": "Boltzmann equation at a constant relaxation time, on HSE06's bands with spin–orbit coupling, as our own script fitted them to its levels and r²SCAN's", "program": "The DFT code and BoltzTraP2 26.3.1", "known_error": "In our only tests with gaps over 1 eV in r²SCAN, on three oxides and TiCoSb, whose gaps reach 2.2 eV, it fell short of all 14 measured coefficients, typically by a third. Our checks add no k-points between the lines that a note describes, so a value can occasionally be off by several times what they show, above all where many bands cross near an edge, as in a supercell."}, "notes": ["Each mass is that of one parabolic band with as many electrons and the same conductivity or Seebeck coefficient.", "The values without an axis are for grains of all orientations side by side. In so low a symmetry the axes are the conductivity's principal ones, which are found anew at each doping and temperature.", "While one sign of carrier conducts, the coefficient depends on how the relaxation time changes with energy, and not on its length. The second set of values has scattering in proportion to the density of states, which in doped crystals missed measurements by more, nearly always falling short, and sometimes had the wrong sign.", "The highest power factor is sought among the dopings of 10¹⁷ to 10²¹ per cm³ that give the coefficient the carriers' own sign, and leave the Fermi level within 0.5 eV of the gap.", "Doping only moves the Fermi level in the static crystal's bands, which is crude at 10²¹ per cm³. Phonon drag and polarons are left out, and whether the crystal can be so doped or so heated isn't calculated.", "The remaining notes are on the crystal's structure and ground state.", "The gap in r²SCAN+rVV10 is typically 20 to 30% too narrow, by our tests."], "caution": "The crystal's structure or ground state is in some doubt; see the notes after the results.", "structure": {"cell": {"a": 4.483, "b": 9.458, "c": 11.921, "beta": 107.48}, "sites": [["As", "4e", 0.053, 0.1288, 0.2785], ["As", "4e", 0.2881, 0.673, 0.9833], ["Se", "4e", 0.1802, 0.0825, 0.6633], ["S", "4e", 0.0602, 0.7044, 0.5987], ["S", "4e", 0.3688, 0.6313, 0.3831]], "relaxed_in": "r²SCAN+rVV10", "starting_structure": "a calculated one from the Alexandria database"}, "values": {"net_doping_per_cm3": [1e+18, 1e+19, 1e+20, 1e+21], "seebeck_coefficient_microvolt_per_K": {"300 K": [-446, -252, -90, -9], "600 K": [-534, -337, -154, -36], "900 K": [-586, -389, -200, -66]}, "seebeck_coefficient_with_scattering_by_density_of_states_microvolt_per_K": {"300 K": [-404, -211, -58, 24], "600 K": [-485, -288, -108, 23], "900 K": [-531, -334, -144, 10]}, "seebeck_coefficient_by_axis_microvolt_per_K": {"best conducting": {"300 K": [-444, -250, -89, -3], "600 K": [-532, -336, -152, -20], "900 K": [-582, -384, -194, -43]}, "second": {"300 K": [-457, -262, -98, -8], "600 K": [-547, -350, -166, -52], "900 K": [-604, -406, -216, -94]}, "third": {"300 K": [-441, -247, -83, -35], "600 K": [-525, -328, -145, -71], "900 K": [-582, -385, -198, -100]}}, "conductivity_over_relaxation_time_1e18_per_ohm_m_s": {"300 K": [0.05, 0.49, 4.7, 28], "600 K": [0.047, 0.47, 4.5, 27], "900 K": [0.043, 0.43, 4.1, 25]}, "conductivity_over_relaxation_time_by_axis_1e18_per_ohm_m_s": {"best conducting": {"300 K": [0.098, 0.97, 9.2, 51], "600 K": [0.091, 0.91, 8.6, 47], "900 K": [0.082, 0.82, 7.7, 43]}, "second": {"300 K": [0.026, 0.26, 2.8, 20], "600 K": [0.027, 0.27, 2.8, 20], "900 K": [0.027, 0.27, 2.6, 20]}, "third": {"300 K": [0.025, 0.25, 2.2, 12], "600 K": [0.022, 0.22, 2.0, 13], "900 K": [0.02, 0.19, 1.8, 13]}}, "undoped_seebeck_coefficient_microvolt_per_K": {"900 K": -388}, "undoped_seebeck_coefficient_with_scattering_by_density_of_states_microvolt_per_K": {"900 K": -899}, "undoped_seebeck_coefficient_by_axis_microvolt_per_K": {"best conducting": {"900 K": -671}, "second": {"900 K": -92}, "third": {"900 K": -6}}, "undoped_conductivity_over_relaxation_time_1e18_per_ohm_m_s": {"900 K": 0.00011}, "undoped_conductivity_over_relaxation_time_by_axis_1e18_per_ohm_m_s": {"best conducting": {"900 K": 0.00018}, "second": {"900 K": 9e-05}, "third": {"900 K": 6.7e-05}}, "undoped_carriers_of_each_sign_per_cm3": {"900 K": 1800000000000000.0}, "fermi_level_above_the_conduction_band_bottom_eV": {"300 K": [-0.07, 0.0, 0.1, 0.42], "600 K": [-0.19, -0.07, 0.08, 0.41], "900 K": [-0.34, -0.16, 0.04, 0.38]}, "conductivity_mass_in_electron_masses": {"300 K": [0.57, 0.57, 0.6, 1.0], "600 K": [0.6, 0.6, 0.63, 1.1], "900 K": [0.66, 0.66, 0.69, 1.1]}, "seebeck_mass_in_electron_masses": {"300 K": [0.69, 0.69, 0.68, null], "600 K": [0.68, 0.68, 0.68, 0.6], "900 K": [0.69, 0.69, 0.69, 0.75]}, "highest_power_factor_over_relaxation_time_1e10_W_per_m_K2_s": {"300 K": 4.1, "600 K": 11, "900 K": 17}, "doping_at_that_power_factor_per_cm3": {"300 K": 4e+19, "600 K": 1e+20, "900 K": 2e+20}, "seebeck_coefficient_at_that_power_factor_microvolt_per_K": {"300 K": -141, "600 K": -146, "900 K": -157}, "gap_of_these_bands_eV": 1.8}, "ground_state": {"method": "r²SCAN+rVV10", "program": "dft", "energy_above_hull_meV_per_atom": 20, "magnetic_order": "none"}, "notes_on_the_results": {"notes": ["The bands are r²SCAN's, corrected by a fit to HSE06's own levels at 36 k-points. Near the edges the fit misses a point that is left out of it by about 3 meV, on average.", "The bands have a gap of 1.80 eV, against a gap of 1.26 eV in r²SCAN with spin–orbit coupling.", "Within 0.3 eV of their bottom, the conduction bands have minima at Γ (one valley).", "The sums count the calculated bands' states within 1.2 eV of the band edges, with BoltzTraP2's limit on the Fermi function's argument (fd._FD_XMAX) set to 60. For the second set, our script finds the mean squared velocity at each energy in bins of 0.005 meV, on up to eight randomly shifted k-meshes.", "BoltzTraP2 interpolated the bands from 1,516 k-points that symmetry leaves distinct, and misses further points near the edges by about 1 meV. The crystal's lattice planes lie up to 11.4 Å apart, so each k-point near a band edge was put on a line of 16 across the zone, at right angles to those planes. As a check, the sums were repeated with lines of half as many, and with a Fourier series that is smoother from one line to the next, each time with other random shifts. That changes the given tables of Seebeck coefficients and conductivities by 3% or less, with a coefficient's size taken as at least 86 μV/K and at most 500. A Seebeck mass is also null where the coefficient is under 10 μV/K in size.", "The undoped values hang on the gap, and the coefficient above all on the assumption that electrons and holes have the same relaxation time. At 900 K they hold only for a perfect crystal, since a real one's defects can outnumber so few carriers. At 300 and 600 K so few carriers cross the gap that they aren't given.", "The remaining notes are on the crystal's structure and ground state.", "The crystal lies 20 meV per atom above another structure of this formula, one from our own calculations in space group P2_1/c too but with its atoms arranged differently."]}, "run_times": {"this_property": ["r²SCAN single point, 2 runs (20 atoms): 12 s (20 k-points) and 32 s (84 k-points) on 4 vCPUs (Intel Xeon 6975P-C).", "r²SCAN single point with band energies, 2 runs (20 atoms, 20 k-points): 24 s (bands at 19 k-points) and 32 s (bands at 63 k-points) on 4 vCPUs.", "r²SCAN+SOC single point with band energies, 9 runs (20 atoms, 20 k-points): from 10 s (bands at 4 k-points) to 58 s (bands at 58 k-points) on 16 vCPUs (AMD EPYC), summing to 6.1 min.", "Gaussian-process model of a hybrid's correction to the bands, 3 runs: 2 s each on 4 vCPUs (AMD EPYC), summing to 6 s.", "HSE06+SOC single point with band energies, 4 runs (20 atoms, 8 k-points, light settings): from 98 s (bands at 6 k-points) to 2.3 min (bands at 9 k-points) on 32 vCPUs (AMD EPYC), summing to 8.1 min.", "r²SCAN+SOC single point with band energies, 19 runs (20 atoms, 20 k-points): from 61 s to 11 min (both of those: bands at 65 k-points) on 16 vCPUs (Intel Xeon), summing to 48 min.", "BoltzTraP2, band interpolation and Boltzmann transport, 3 runs (20 atoms, 16 bands): from 12 s (764 irreducible k-points) to 31 s (1,516 irreducible k-points) on 4 vCPUs (AMD EPYC), summing to 62 s.", "BoltzTraP2, band interpolation and search for valleys (20 atoms, 16 bands, 280 irreducible k-points): 3 s on 4 vCPUs (AMD EPYC).", "Together these used 19 vCPU-hours."]}}